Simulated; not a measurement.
{"formula": "ThAs", "space_group": "Fm-3m", "property": "electron–phonon coupling and superconductivity", "method": {"name": "Harmonic phonons and their coupling to the electrons by linear response in PBEsol, with spin–orbit coupling, and then the isotropic Eliashberg equations, with an assumed μ* of 0.13, the conventional value (arXiv:cond-mat/9604124), which we take at the phonons' root mean square energy", "program": "dft", "known_error": "In our tests on 11 heavy superconductors it gave 0.4 to 3.4 times the measured transition temperatures, and typically 0.8 times."}, "notes": ["The mesh of phonons stands for a supercell 13 Å wide. The electrons' smearing of 0.4 eV, with which the phonons were calculated, can hide a weak charge-density wave. For the sums over the Fermi surface, the phonons and their coupling were interpolated onto a much denser mesh.", "A transition temperature of zero means that none was found down to 0.1 K.", "It's in PBEsol since we don't run r²SCAN's linear response with spin–orbit coupling."], "caution": "Some of these results are doubtful; see the notes after them.", "values": {"electron_phonon_coupling_lambda": 0.31, "lambda_by_the_element_that_moves": {"Th": 0.2, "As": 0.1}, "three_lowest_branches_share_of_lambda_percent": 70, "most_strongly_coupled_share_of_the_zone_that_gives_half_of_lambda_percent": 43, "superconducting_temperature_K": 0.0, "superconducting_temperature_at_other_mu_star_K": {"0.10": 0, "0.16": 0}, "superconducting_temperature_anisotropic_K": 0.0, "sommerfeld_coefficient_with_phonon_enhancement_mJ_per_K2_per_mol_of_formula_units": 4.4, "states_of_both_spins_at_fermi_level_per_eV_per_atom": 0.71, "plasma_energy_eV": 5.3, "root_mean_square_fermi_speed_1e6_m_per_s": 0.63, "coupling_weighted_logarithmic_mean_phonon_energy_meV": 13, "coupling_weighted_root_mean_square_phonon_energy_meV": 15, "lambda_times_mean_square_phonon_energy_meV2": 73, "phonon_energy_below_which_half_of_lambda_lies_meV": 12, "highest_phonon_energy_meV": 24}, "structure": {"cell": {"a": 5.992}, "sites": [["Th", "4a", 0, 0, 0], ["As", "4b", 0.5, 0.5, 0.5]], "relaxed_in": "r²SCAN+rVV10", "starting_structure": "a measured one from the Crystallography Open Database"}, "ground_state": {"method": "r²SCAN+rVV10", "program": "dft", "energy_above_hull_meV_per_atom": 0, "magnetic_order": "none"}, "notes_on_the_results": {"notes": ["The values aren't for the structure given, but for the one to which it relaxes again in PBEsol without dispersion forces or spin–orbit coupling, where its volume is 2.4% smaller.", "The density of states is averaged over much less than 0.1 eV, and a mean over that range differs from it.", "With an eighth of the points on the mesh for the Fermi surface, λ comes out within 1%. The full mesh's density of states is within 3% of the converged one. The phonons' own mesh wasn't refined. The phonons were calculated directly at none of the wavevectors that would double the primitive cell, so an instability there could be missed."]}, "run_times": {"this_property": ["PBEsol single point (2 atoms, 6×6×6 k-mesh): 5 s on 4 vCPUs (Intel Xeon).", "PBEsol relaxation, 2 runs (2 atoms): 8 s (12×12×12 k-mesh, 4 steps) and 8 s (16×16×16 k-mesh, 3 steps) on 4 vCPUs (Intel Xeon).", "PBEsol+SOC DFPT electron–phonon coupling with its ground state, Boltzmann resistivity and Eliashberg equations (2 atoms, 9×9×9 k-mesh, 3×3×3 q-mesh, 24×24×24 fine k- and q-mesh): 16 min on 16 vCPUs (Intel Xeon).", "Together these used 4.3 vCPU-hours."]}}